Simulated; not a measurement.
{"formula": "Y2ZnGa2", "space_group": "C2/m", "property": "relaxed structure and formation energy", "method": {"name": "r²SCAN", "program": "dft", "known_error": "On alloys and other crystals with few anions or none in our tests, it missed measured formation enthalpies by 0.05 eV per atom and volumes by 1.5% on average. Its competing phases and elements may have used any of our builds. Put on one zero, their energies agreed within 0.13 meV per atom in nine of ten, but about one magnetic run in fifty ended in another state."}, "notes": ["A learned potential took the relaxation's first steps, and DFT finished it. No distortion of lower symmetry was looked for, except any that an order of spins or orbitals brings, so the crystal may be unstable against one.", "The hull is built from a list of measured and predicted phases of these elements, in the same method. Most of those were relaxed by a learned potential and then loosely by DFT, which in a few left the potential's cell as it was.", "In our tests the cohesive energies of 22 transition metals missed by 0.4 eV per atom on average, and a compound carries its elements' errors in proportion.", "The states at the Fermi level are averaged over about 0.1 eV.", "A label such as Y1 counts that element's sites, in the structure's order.", "The formation energy is relative to hcp Y (ferromagnetic in r²SCAN, unlike the real metal; the moments lower that metal by about 40 meV per Y atom), hcp Zn and α-Ga.", "Our list of phases has no other structure of this formula, so none was compared."], "caution": "Some of these results are doubtful; see the notes after them.", "structure": {"cell": {"a": 10.671, "b": 4.348, "c": 10.444, "beta": 118.25}, "sites": [["Y", "4i", 0.0135, 0, 0.329], ["Y", "4i", 0.1845, 0, 0.0972], ["Zn", "4i", 0.2742, 0, 0.6526], ["Ga", "4i", 0.3611, 0, 0.4356], ["Ga", "4i", 0.4829, 0, 0.1165]], "relaxed_in": "r²SCAN", "before_relaxation": {"source": "a calculated one from the Alexandria database", "space_group": "C2/m", "cell": {"a": 10.68, "b": 4.395, "c": 10.471, "beta": 117.97}, "sites": [["Y", "4i", 0.0169, 0, 0.3314], ["Y", "4i", 0.1844, 0, 0.0972], ["Zn", "4i", 0.2746, 0, 0.656], ["Ga", "4i", 0.3606, 0, 0.4331], ["Ga", "4i", 0.4791, 0, 0.1161]]}}, "values": {"formation_energy_eV_per_atom": -0.689, "energy_above_hull_meV_per_atom": 23, "cohesive_energy_eV_per_atom": 3.77, "band_gap_eV": 0.0, "states_at_fermi_level_per_eV_per_atom": 0.39, "unenhanced_sommerfeld_coefficient_mJ_per_K2_per_mol_of_atoms": 0.92, "density_g_per_cm3": 5.95, "volume_Å3_per_atom": 21.34, "magnetic_order": "ferromagnetic", "kind_of_order_is_decided_in_this_method": false, "net_moment_μB_per_formula_unit": 0.55, "dimensions_of_bonding": 3, "is_polar": false, "nearest_neighbours_Å": {"Zn–Ga": 2.53, "Y–Ga": 3.01}, "neighbours": {"Y1": "7 Ga at 3.01 to 3.33 Å, 4 Zn (2 at 3.08, 1 at 3.17 and 1 at 3.20 Å) and 2 Y at 3.66 and 3.72 Å", "Y2": "6 Ga at 3.02 to 3.13 Å, 2 Zn at 3.26 Å and 4 Y (1 at 3.47, 1 at 3.66 and 2 at 3.67 Å)", "Zn": "4 Ga (2 at 2.53, 1 at 2.57 and 1 at 2.83 Å) and 6 Y at 3.08 to 3.26 Å", "Ga1": "3 Zn (2 at 2.53 and 1 at 2.83 Å), 1 Ga at 2.61 Å and 6 Y at 3.07 to 3.33 Å", "Ga2": "1 Zn at 2.57 Å, 1 Ga at 2.63 Å (Zn–Ga–Ga 110°) and 7 Y at 3.01 to 3.13 Å"}, "shortest_distances_of_other_pairs_Å": {"Zn–Zn": 3.69}, "lowest_mixture_of_other_formulas": [{"formula": "YZnGa", "space_group": "P6_3mc", "share_of_atoms": 0.6, "formation_energy_eV_per_atom": -0.677, "structure_is_by_analogy": true}, {"formula": "YGa", "space_group": "Cmcm", "share_of_atoms": 0.4, "formation_energy_eV_per_atom": -0.764, "structure_is_from": "the Materials Project"}], "energy_above_that_mixture_meV_per_atom": 23}, "notes_on_the_results": {"notes": ["The relaxed crystal is itself among the listed phases, one from Alexandria.", "The magnetic order is undecided, since a rougher run with opposed spins, which are slight within the atomic spheres, ended near or below parallel spins and wasn't followed up. DFT often gives a metal weak moments that the real one lacks, so this one's may not be real."]}, "run_times": {"relaxation_and_ground_state": ["The learned potential PET-MAD, first guess at the structure, which DFT may not use (10 atoms): 11 s on 4 vCPUs (Intel Xeon).", "r²SCAN single point, 2 runs (10 atoms): 15 s (60 k-points, spin-polarised) and 16 s (240 k-points, light settings) on 4 vCPUs (AMD EPYC).", "r²SCAN single point, 10 runs: from 7 s (10 atoms, 240 k-points, spin-polarised, light settings) to 47 s (20 atoms, 120 k-points, spin-polarised, light settings) on 16 vCPUs (AMD EPYC), summing to 3.2 min.", "r²SCAN relaxation, 2 runs (10 atoms, 6 steps): 15 s (200 k-points) and 34 s (240 k-points, spin-polarised) on 16 vCPUs (AMD EPYC).", "r²SCAN single point with band energies (10 atoms, 480 k-points, bands at 283 k-points, spin-polarised): 33 s on 16 vCPUs (AMD EPYC).", "Together these used 77 vCPU-minutes."]}}